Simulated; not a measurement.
{"formula": "KYRuH6", "space_group": "F-43m", "property": "spin–orbit splittings at the band edges", "method": {"name": "r²SCAN with spin–orbit coupling", "program": "dft", "known_error": "In our tests on 11 semiconductors with no atom heavier than tellurium, r²SCAN's split-off energies were typically 5% under the measured ones (in Carrier and Wei, arXiv:cond-mat/0403409), while its gaps are usually too narrow, and its spin splittings have had only one test against measurement (Sakano et al., arXiv:1205.3005)."}, "notes": ["The bands, and so the gap, were made self-consistent with spin–orbit coupling, with no atom moved.", "The remaining notes are on the crystal's structure and ground state.", "The gap in r²SCAN is typically 20 to 30% too narrow, by our tests."], "values": {"r²SCAN_gap_without_the_coupling_eV": 2.62, "r²SCAN_gap_with_the_coupling_eV": 2.53, "valence_top_at": "Γ", "conduction_bottom_at": "X", "valence_split_off_energy_eV": 0.13, "valence_spin_splitting_meV": 0, "valence_spin_splitting_coefficient_α_eV_Å": "under 0.05", "conduction_spin_splitting_meV": 0, "conduction_spin_splitting_coefficient_α_eV_Å": 0.08}, "structure": {"cell": {"a": 7.286}, "sites": [["K", "4a", 0, 0, 0], ["Y", "4b", 0.5, 0.5, 0.5], ["Ru", "4c", 0.25, 0.25, 0.25], ["H", "24g", 0.0154, 0.25, 0.25]], "relaxed_in": "r²SCAN", "starting_structure": "a calculated one, made by putting other elements into a structure from the Materials Project or the Crystallography Open Database and relaxing it with the learned potential PET-OMat"}, "ground_state": {"method": "r²SCAN", "program": "dft", "energy_above_hull_meV_per_atom": 0, "magnetic_order": "none"}, "notes_on_the_results": {"notes": ["Without the coupling, the valence edge at Γ is a threefold level. With it, the edge there is twofold, counting spins, and a fourfold level lies 134 meV lower, which is the split-off energy. The coupling has the reverse of its sign in p orbitals, so papers often give this energy a minus sign.", "Without the coupling, the conduction edge isn't a threefold level that lies clear of the other bands, so it gets no split-off energy.", "Spins at the valence edge: the band's two branches lie within 1 meV of each other. Near Γ they have no splitting that is linear in k, or one with a coefficient under 0.05 eV Å.", "Spins at the conduction edge: the band's two branches lie within 1 meV of each other. Near X they part by 2αk, with a linear coefficient α of 0.08 eV Å across [1 0 0] and next to nothing along it. The spins turn the opposite way to k as k goes round the point, in Dresselhaus's pattern. Their component along any one axis makes up at most 50% of their squared length, with each direction of k weighted by its splitting squared. The points that are equivalent to it, or nearly, have other axes, and over them all the share is 33%. Rashba's pattern makes up 0% of the spins' squared length, with the same weights."]}, "run_times": {"this_property": ["r²SCAN+SOC single point with band energies (9 atoms, 5×5×5 k-mesh, with a search for the band edges over many further k-points): 14 s on 16 vCPUs (Intel Xeon)."]}}